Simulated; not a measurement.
{"material": "amorphous Si₅₉H₃₆O₅ at 1.807 g/cm³", "family": "covalent amorphous films", "design": {"base": "Si", "second": "O", "second_percent": 5, "third": "H", "third_percent": 36, "fourth": null, "fourth_percent": 0, "packing": 84}, "nominal_atomic_percent": {"H": 36.0, "O": 5.0, "Si": 59.0}, "method": "One cell of this glass, which learned potentials quenched from the melt and DFT then relaxed. One cell's values scatter about the glass's. Springs hindered gas molecules from forming while it was hot, and O from bonding to C or H. The density is an input. So fast a quench leaves far more dangling bonds than a real film has, and the composition may really crystallise or unmix. VASP then calculated the cells in r²SCAN+rVV10 at one k-point, without spin. A cell counts as relaxed if no force is over 0.15 eV/Å. A learned potential proposes how the ions follow a strain or a field, and directions in which it slides are pinned. That can leave one cell's modulus a fifth too high. The moduli are Voigt's averages, an upper bound. Neighbours are counted within 0.4 Å of the sum of their covalent radii but not across four-membered rings, and their means are over the atoms other than hydrogen. The mean bond length averages each kind of bond's median, and leaves out bonds to hydrogen. The formation energy is from the elements' crystals and molecules, whose runs had their own cutoff and k-meshes, with no correction. The electrons' responses are plain r²SCAN's. The spectrum is of independent electrons on a finer mesh, with the empty bands raised by HSE06's shift. The index is at 633 nm, from ε∞ in a finite field, with that spectrum's dispersion. A defect's absorption can pull a cell's index below √ε∞.", "check_against_measurements": {"summary": "Against measurements on deposited films, at their measured densities, this method's mean error, and its root-mean-square error in a change, were: Young's modulus 15% high and 31% (9 cases, and 4 with no value); index 31% high and 76% (10 cases, and 7 with no value); dielectric constant κ 4% low and 23% (13 cases, and 1 with no value). Over amorphous materials of all sorts, they were 1% high and 2% for 50 bond lengths, and 1% high and 13% for 53 coordination numbers. The index did no better than predicting no change. No formation energy or thermal conductivity was compared.", "properties": {"Young's modulus": {"bar": "missed, with an error in a change of 31%, against a bar of 22% and 143% for predicting no change", "least_change_taken_as_resolved": "37%"}, "dielectric constant κ": {"bar": "missed, with an error in a change of 23%, against a bar of 15% and 40% for predicting no change", "least_change_taken_as_resolved": "27%"}, "mean bond length": {"bar": "missed, with an error in a change of 2.7% among films, against a bar of 2% and 22% for predicting no change", "least_change_taken_as_resolved": "4%"}, "mean coordination number": {"bar": "missed, with an error in a change of 13% (15% among films), against a bar of 10% and 69% for predicting no change", "least_change_taken_as_resolved": "17%"}}, "failed": {"refractive index": "an error in a change of 76%, against a bar of 3.5% and 18% for predicting no change"}}, "caution": "Some of these results are doubtful; see the notes after them.", "atoms_in_the_cell": {"H": 48, "O": 6, "Si": 78}, "density_g_per_cm3": 1.807, "youngs_modulus_gpa": 49.483, "mean_coordination": 3.845, "mean_bond_length_angstrom": 2.292, "formation_energy_ev_per_atom": -0.016, "pressure_gpa": 0.828, "static_dielectric_constant": 8.667, "refractive_index": 2.964, "bulk_modulus_gpa": 35.921, "shear_modulus_gpa": 19.475, "electronic_dielectric_constant": 7.419, "hse06_gap_between_levels_at_gamma_ev": 0.897, "failures": [], "structure_from_the_learned_potential": {"cubic_cell_side_angstrom": 12.898, "positions_angstrom": {"H": [[7.598, 7.619, 10.699], [0.484, 1.825, 5.958], [9.937, 6.735, 11.443], [7.91, 10.285, 0.956], [6.61, 8.159, 1.187], [10.146, 11.722, 10.532], [10.252, 12.757, 6.739], [1.544, 9.488, 2.083], [3.673, 10.897, 9.428], [9.006, 6.817, 1.451], [8.223, 12.826, 5.14], [2.931, 7.693, 1.434], [7.456, 2.623, 1.223], [5.484, 5.624, 7.243], [5.227, 12.28, 10.413], [5.253, 5.398, 11.347], [5.413, 8.948, 11.869], [5.34, 2.263, 12.267], [4.304, 3.374, 3.475], [9.012, 8.663, 12.35], [11.269, 8.902, 6.011], [4.825, 4.765, 5.341], [10.596, 8.139, 0.85], [7.948, 5.371, 11.409], [3.602, 6.252, 6.795], [9.959, 1.34, 8.585], [8.262, 2.433, 11.459], [6.017, 12.489, 2.998], [11.525, 2.095, 6.694], [6.418, 11.073, 8.761], [1.241, 11.456, 9.53], [7.836, 9.987, 10.764], [4.517, 9.444, 1.126], [8.92, 12.031, 12.312], [8.441, 12.394, 8.997], [6.48, 0.727, 8.855], [6.231, 8.292, 6.281], [5.114, 4.081, 1.399], [10.171, 10.592, 1.419], [2.063, 9.13, 9.135], [3.058, 10.511, 6.886], [3.711, 5.322, 12.846], [7.675, 8.78, 4.363], [3.782, 12.853, 12.673], [6.658, 6.466, 4.223], [2.162, 9.421, 4.811], [8.457, 1.466, 6.736], [6.047, 3.436, 10.3]], "O": [[6.326, 11.25, 5.197], [6.224, 10.002, 2.856], [4.072, 11.035, 3.828], [6.111, 0.807, 6.248], [4.866, 7.729, 2.971], [4.067, 0.654, 4.605]], "Si": [[7.968, 5.76, 4.263], [12.761, 8.948, 6.699], [7.238, 7.836, 7.286], [8.817, 10.689, 2.056], [11.739, 5.043, 5.554], [8.588, 2.837, 6.188], [0.484, 6.758, 0.054], [10.63, 3.974, 12.689], [10.793, 5.965, 7.449], [9.432, 5.348, 11.276], [9.444, 6.893, 2.874], [8.792, 9.511, 7.658], [10.274, 8.871, 9.337], [7.115, 12.423, 6.045], [11.256, 5.485, 3.225], [1.148, 4.897, 5.663], [12.636, 11.779, 2.403], [10.426, 3.551, 2.118], [1.274, 3.13, 12.332], [0.109, 11.305, 6.787], [3.832, 4.826, 1.345], [0.526, 6.551, 10.334], [1.837, 10.292, 12.137], [6.334, 5.968, 8.41], [9.783, 0.148, 0.085], [11.027, 12.886, 3.596], [7.685, 11.491, 8.102], [1.203, 2.085, 3.059], [7.466, 3.468, 4.259], [10.911, 2.9, 5.6], [2.82, 3.328, 10.591], [12.083, 7.553, 8.538], [2.397, 11.796, 6.509], [8.989, 9.049, 3.739], [8.675, 6.238, 6.443], [1.753, 3.789, 1.622], [3.083, 12.261, 4.3], [2.592, 5.498, 9.709], [5.002, 2.534, 10.843], [1.544, 2.614, 5.274], [12.821, 1.161, 9.735], [11.224, 10.756, 10.194], [5.193, 3.503, 4.656], [12.645, 4.796, 11.724], [2.46, 8.058, 12.733], [9.991, 9.844, 5.687], [10.048, 4.449, 9.152], [0.135, 9.48, 2.593], [1.754, 6.469, 4.016], [0.496, 5.697, 2.201], [5.675, 11.252, 3.713], [11.988, 12.373, 0.238], [12.009, 8.539, 0.674], [8.574, 8.704, 10.943], [2.951, 9.802, 10.124], [9.069, 0.135, 2.33], [12.811, 11.882, 8.992], [3.583, 6.766, 2.631], [10.692, 2.18, 9.571], [4.297, 8.234, 11.188], [5.553, 8.826, 1.967], [5.186, 0.591, 9.558], [1.876, 2.061, 8.882], [2.378, 12.462, 0.102], [0.625, 0.89, 12.031], [4.79, 6.22, 10.2], [8.099, 4.427, 7.866], [4.72, 1.529, 5.816], [3.003, 2.916, 7.035], [1.798, 12.818, 2.429], [2.689, 5.248, 7.4], [11.75, 2.165, 3.478], [3.429, 0.561, 7.97], [0.955, 8.561, 4.642], [9.7, 2.071, 11.681], [12.394, 10.324, 12.134], [11.002, 11.963, 5.727], [8.336, 2.399, 2.408]]}}, "structure_relaxed_by_dft": {"cubic_cell_side_angstrom": 12.898, "positions_angstrom": {"H": [[7.611, 7.632, 10.631], [0.862, 1.713, 6.116], [9.965, 6.777, 11.498], [7.953, 10.301, 0.976], [6.545, 8.022, 1.157], [10.055, 11.854, 10.482], [10.252, 12.708, 6.761], [1.545, 9.487, 1.982], [3.601, 10.943, 9.22], [8.986, 6.764, 1.475], [8.319, 12.749, 5.12], [2.812, 7.611, 1.786], [7.497, 2.661, 1.281], [5.439, 5.593, 7.176], [5.121, 12.255, 10.331], [5.33, 5.468, 11.363], [5.059, 8.976, 11.957], [5.428, 2.199, 12.163], [4.45, 3.241, 3.366], [8.968, 8.696, 12.343], [11.254, 8.746, 5.954], [4.769, 4.663, 5.236], [10.504, 8.249, 0.899], [7.961, 5.394, 11.532], [3.319, 6.768, 6.944], [9.984, 1.411, 8.62], [8.316, 2.543, 11.494], [6.024, 12.37, 2.852], [11.67, 2.13, 6.789], [6.417, 11.02, 8.67], [1.189, 11.506, 9.525], [7.824, 10.018, 10.7], [4.407, 9.234, 1.206], [8.912, 12.085, 12.343], [8.434, 12.392, 8.913], [6.446, 0.648, 8.793], [6.241, 8.289, 6.25], [5.06, 4.055, 1.375], [10.227, 10.638, 1.469], [1.953, 9.199, 8.98], [2.996, 10.325, 6.732], [3.659, 5.403, 12.879], [7.688, 8.824, 4.413], [3.776, 12.794, 12.646], [6.663, 6.419, 4.348], [2.129, 9.399, 4.789], [8.497, 1.394, 6.785], [6.024, 3.419, 10.18]], "O": [[6.376, 11.206, 5.092], [6.239, 9.88, 2.807], [4.085, 10.924, 3.751], [6.175, 0.769, 6.135], [4.921, 7.588, 3.077], [4.144, 0.511, 4.526]], "Si": [[7.98, 5.723, 4.339], [12.742, 8.962, 6.672], [7.21, 7.813, 7.279], [8.858, 10.708, 2.074], [11.699, 5.072, 5.642], [8.633, 2.779, 6.271], [0.403, 6.721, 0.378], [10.702, 4.006, 12.749], [10.811, 5.999, 7.568], [9.444, 5.388, 11.386], [9.406, 6.867, 2.903], [8.795, 9.466, 7.645], [10.29, 8.941, 9.347], [7.143, 12.378, 5.959], [11.215, 5.483, 3.332], [1.096, 4.895, 5.799], [12.644, 11.81, 2.394], [10.479, 3.534, 2.192], [1.266, 3.175, 12.338], [0.106, 11.305, 6.779], [3.805, 4.845, 1.358], [0.713, 6.717, 10.353], [1.722, 10.331, 11.962], [6.287, 5.931, 8.361], [9.776, 0.203, 0.118], [11.056, 0.007, 3.618], [7.687, 11.462, 8.033], [1.315, 2.12, 3.231], [7.48, 3.427, 4.35], [10.968, 2.891, 5.708], [2.832, 3.28, 10.583], [12.131, 7.623, 8.585], [2.397, 11.67, 6.459], [8.996, 9.04, 3.744], [8.708, 6.235, 6.505], [1.746, 3.762, 1.664], [3.108, 12.162, 4.244], [2.632, 5.457, 9.708], [5.018, 2.48, 10.755], [1.809, 2.685, 5.474], [0.023, 1.288, 9.664], [11.144, 10.901, 10.145], [5.17, 3.34, 4.666], [12.701, 4.956, 11.825], [1.987, 7.971, 12.074], [10.043, 9.799, 5.698], [10.046, 4.486, 9.251], [0.151, 9.51, 2.542], [1.775, 6.398, 4.163], [0.493, 5.628, 2.398], [5.686, 11.163, 3.622], [11.979, 12.441, 0.232], [11.926, 8.591, 0.675], [8.559, 8.737, 10.922], [2.874, 9.874, 9.943], [9.088, 0.153, 2.373], [12.79, 11.989, 8.963], [3.561, 6.717, 2.725], [10.743, 2.232, 9.608], [4.127, 8.242, 11.055], [5.516, 8.67, 2.0], [5.107, 0.541, 9.431], [1.998, 2.163, 8.702], [2.358, 12.454, 0.073], [0.621, 0.933, 11.987], [4.807, 6.22, 10.19], [8.12, 4.425, 7.904], [4.665, 1.383, 5.85], [3.419, 3.304, 7.171], [1.805, 12.842, 2.427], [2.604, 5.537, 7.408], [11.835, 2.171, 3.578], [3.431, 0.529, 7.739], [0.928, 8.532, 4.597], [9.741, 2.128, 11.714], [12.298, 10.391, 12.081], [11.016, 11.945, 5.728], [8.367, 2.409, 2.469]]}}, "notes_on_the_results": {"known_limit": "A later test found that the cells of amorphous Si₅₉H₃₆O₅ at 1.807 g/cm³ (a packing of 84) have partly unmixed. On average, Si is 80% of the atoms in a cell's richer half and 40% in the other, where a random mix would give about 66% and 52%. The means over the cells may therefore depend on their size, and needn't be a uniform film's. "}, "run_times": ["melt and quenches on learned NEPs in LAMMPS, and an anneal on PET-MAD-S 1.6, 6 runs (132 to 134 atoms): 3,430 to 7,039 s each on 4 vCPUs (AMD EPYC, Intel Xeon).", "r²SCAN+rVV10 relaxation in VASP, 6 runs (132 to 134 atoms): 810 to 1,391 s each on 16 vCPUs (AMD EPYC, Intel Xeon).", "r²SCAN response to a field in VASP, 4 runs (132 to 134 atoms): 1,088 to 2,388 s each on 16 vCPUs (AMD EPYC, Intel Xeon).", "r²SCAN+rVV10 force constants in VASP, 4 runs (132 to 134 atoms): 1,002 to 1,865 s each on 16 vCPUs (AMD EPYC, Intel Xeon).", "r²SCAN+rVV10 elastic constants in VASP, 6 runs (132 to 134 atoms): 1,760 to 3,104 s each on 16 vCPUs (AMD EPYC, Intel Xeon).", "HSE06 levels in VASP, 4 runs (132 to 134 atoms): 326 to 645 s each on 16 vCPUs (AMD EPYC, Intel Xeon).", "r²SCAN optical spectrum in VASP, 4 runs (132 to 134 atoms): 923 to 1,863 s each on 16 vCPUs (AMD EPYC).", "r²SCAN response to a field in VASP (again, by damped steps, as the Born charges had missed their sum rule) (132 atoms): 5,858 s on 16 vCPUs (AMD EPYC)."]}